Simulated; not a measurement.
{"formula": "ZrMnRh2", "space_group": "Fm-3m", "property": "optical response and colour of a metal", "method": {"name": "r²SCAN", "program": "dft", "known_error": "In our tests on 21 metals, its reflectance near 633 nm missed the measured one by 4 percentage points in the median, but by 19 to 28 in copper, TiN and AuAl₂, and in an earlier test by 38 in VN."}, "notes": ["The spectrum is that of independent particles, without local fields or spin–orbit coupling. The free electrons' damping isn't calculated, but taken as 0.1 eV. The transitions between bands are smeared by 0.1 eV, and their lifetimes, which would smooth peaks and dips, are left out.", "A reflectance is a flat surface's at normal incidence, and the colour is that of its mirror reflection in daylight. They and ε are means over polarisations. The film is free-standing and has that mean ε, and the sunlight is AM1.5G. The sphere is far smaller than the wavelength, and a value for a range is a mean over photon energy. The dip is the lowest clear local minimum from 390 to 750 nm, and its place is only rough.", "These are the figures of the magnetic order that is given, and can change much with that order. The plasma energy and colour can be far off if the moments are false.", "The lowest plasmon is taken as the first energy at which ε₁ rises through zero with an ε₂ under 2, or under 5 if that zero is sharp. The strongest peak of energy loss can lie far higher. Over 8 eV ε₁ often grazes zero, so the plasmon can be many eV wide, and another zero could have counted. Its energy hasn't been tested against measurement.", "The remaining notes are on the crystal's structure and ground state.", "r²SCAN can give a metal moments that are too large, or that the real one lacks, and can choose the wrong order."], "values": {"unscreened_plasma_energy_of_free_electrons_eV": 3.75, "lowest_plasmon_eV": 12.65, "interband_onset_eV": null, "reflectance_percent": {"450 nm": 47, "550 nm": 45, "633 nm": 54, "650 nm": 56}, "permittivity_at_633_nm": {"ε1": -1.5, "ε2": 19}, "dip_in_reflectance": {"wavelength_nm": 740, "reflectance_percent": 52}, "interband_ε2": {"0.5 eV": 51, "0.75 eV": 43, "1 eV": 36, "1.25 eV": 35, "1.5 eV": 23, "2 eV": 17, "3 eV": 16, "5 eV": 12}, "plasmonic_quality_−ε1/ε2_at_633_nm": 0.08, "colour_CIELAB": {"L*": 74, "a*": 4, "b*": 0, "C*": 4}, "sunlight_absorbed_by_an_opaque_piece_percent": 44, "daylight_through_a_10_nm_film_percent": 27, "absorption_of_a_small_sphere_in_water_um2_per_um3": {"400 to 700 nm": 13, "700 to 1350 nm": 5.1}, "mean_interband_ε2_from_800_to_2500_nm": 37}, "structure": {"cell": {"a": 6.335}, "sites": [["Zr", "4a", 0, 0, 0], ["Mn", "4b", 0.5, 0.5, 0.5], ["Rh", "8c", 0.25, 0.25, 0.25]], "relaxed_in": "r²SCAN", "starting_structure": "a calculated one from the Open Quantum Materials Database"}, "ground_state": {"method": "r²SCAN", "program": "dft", "energy_above_hull_meV_per_atom": 0, "magnetic_order": "ferromagnetic"}, "notes_on_the_results": {"notes": ["The mean ε₁ first rises through zero at 0.92 eV, but with an ε₂ of 40 that is too damped to count as a plasmon. The lowest zero that is sharp, or has little loss, is the plasmon at 12.65 eV.", "Up to 8 eV, the mean ε₂ of the transitions between bands has a local peak of 22 at 4.1 eV. It is already over 1 at 0.3 eV, the lowest energy that is looked at, so no onset is given. A clear window, in which it stays under 1 just above the plasmon, is looked for only where the plasmon lies under 5 eV.", "The absorption of a small sphere of it in water has no strong, clear peak between 0.5 and 5 eV, but rises to 42 μm² per μm³ by 5 eV. The sphere's plasmon needs ε₁ near −3.5 and a small ε₂."]}, "run_times": {"this_property": ["r²SCAN single point with independent-particle optics (4 atoms, 15×15×15 k-mesh, 74 bands, k·p interpolation between the k-points, spin-polarised): 57 s on 4 vCPUs (AMD EPYC)."]}}